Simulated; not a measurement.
{"material": "BiInO₃/La₀.₅Bi₀.₅ScO₃ on BiInO₃(001)", "family": "junctions of perovskite oxides", "design": {"substrate": "BiInO3", "face": "001", "first": "BiInO3", "second": "La0.5Bi0.5ScO3"}, "junction": "BiInO₃/La₀.₅Bi₀.₅ScO₃ on BiInO₃(001)", "structure": "perovskite", "substrate": "BiInO₃", "face": "(001)", "method": {"program": "dft", "version": "0.2.0 for most permittivities and relaxations of superlattices", "settings": "PAW at 520 eV. Each layer is relaxed in r²SCAN as a strained bulk crystal. Its band edges are those of a dielectric-dependent hybrid, which is PBE0 with its share of exact exchange set once to the inverse of the layer's electronic permittivity in r²SCAN. r²SCAN adds the shifts from a finer k-mesh and from spin–orbit coupling. The potentials at the atoms of an r²SCAN superlattice line up the two layers, whose middles are held while the interfaces relax, and the barriers are the mean of its two interfaces'."}, "check_against_measurements": {"summary": "The barrier for holes was compared with five measured junctions (Schafranek et al., 2011; Treske et al., 2015; Baniecki et al., 2017; Kim et al., 2019; Hoffmann et al., 2026), which are too few for a verdict. Two of the five are photoemission values that their authors think 0.3 and 0.4 eV too small, and two more junctions were left out since laboratories disagree. Its mean error was 0.58 eV in a value, more than the measured values' mean size of 0.34 eV, and 0.43 eV in a change between two junctions, which beats predicting no change (0.73 eV) only through one of the five. Two barriers calculated as 1.1 eV were measured as 0.16 and 0.30 eV, and one calculated as −0.54 eV as 0.15 eV. HSE06, which hadn't been chosen beforehand, did better on the same five, with 0.37 eV in a value and 0.16 eV in a change. The barrier for electrons did worse than predicting no change, with a mean error of 1.2 eV on six junctions, whose values were derived from valence offsets and gaps, or from tunnelling fits that their authors call underestimates (Kim et al., 2017 and 2019; Cho et al., 2021). Alloys and the gaps are unchecked.", "properties": {"barrier for holes": {"bar": "missed, with too few cases, an error in a change of 0.43 eV, against a bar of 0.35 and 0.73 for predicting no change, and an error in a value of 0.58 eV, against a bar of 0.17", "least_change_taken_as_resolved": "0.75 eV"}}, "failed": {"barrier for electrons": "an error in a change of 0.83 eV, against a bar of 0.13 and 0.27 for predicting no change"}}, "warnings": "An alloy is one small ordered cell, the interfaces are undoped, and the atoms don't vibrate. Whether a layer could be grown, or would relax its strain, separate or take another structure, is untested. Each bulk layer keeps a centre of inversion, so a ferroelectric is calculated unpolarised. The superlattice's free planes can polarise. In five junctions with a titanate, barring their moves in the plane changed the r²SCAN line-up by up to 0.05 eV. Relaxed in the DFT code's r²SCAN, eleven alloys' lattice constants lay from 0.1% below to 0.8% above the interpolated ones, so an alloy's strains can be out by that much. Two B cations in equal amounts are in rock-salt order, whose gap may be far from a random alloy's. The layers share an AO plane at one interface and a BO₂ plane at the other, and the barriers are the mean of the two. Those planes leave no charge even where the cations' valences differ, so any electron gas is left out.", "definitions": "The barrier for electrons is the second layer's conduction edge less the first's, and that for holes is the first's valence edge less the second's. Of the four methods, the last is the result, and the only one that the check against measurements speaks of. The substrate only sets the lattice in the plane. Strain is positive under tension, against a lattice that in an alloy is interpolated linearly between calculated ones.", "barriers_from_the_first_layer_into_the_second_eV": {"r²SCAN": {"electrons": 0.347, "holes": 0.137}, "HSE06": {"electrons": 0.432, "holes": 0.119}, "dielectric-dependent hybrid": {"electrons": 0.492, "holes": 0.188}, "that hybrid with spin–orbit coupling": {"electrons": 0.256, "holes": 0.166}}, "calculated_alignment": "straddling (type I)", "layers": [{"material": "BiInO₃", "is_an_ordered_model_of_an_alloy": false, "strains_along_the_cell_vectors_in_the_plane_percent": [0.0, 0.0], "principal_strains_in_the_plane_percent": [0.0, 0.0], "strain_along_the_growth_percent": -0.2, "mean_bonds_A": {"In–O": 2.182}, "mean_B_O_B_angles_degrees": {"in the plane": 140.2, "across the plane": 137.7}, "electronic_permittivity_r2scan": 5.78, "share_of_exact_exchange": 0.173, "orbitals_of_the_edges_r2scan": {"valence": {"O 2p": 0.772, "In 4d": 0.006, "Bi 6s": 0.2, "Bi 6p": 0.021}, "conduction": {"O 2s": 0.158, "O 2p": 0.066, "In 5s": 0.282, "In 5p": 0.054, "Bi 6s": 0.019, "Bi 6p": 0.42}}, "gap_eV": {"r²SCAN": 3.014, "HSE06": 3.686, "dielectric-dependent hybrid": 3.809, "that hybrid with spin–orbit coupling": 3.432}, "structure_before_relaxing_A": {"symbols": ["O", "O", "O", "O", "O", "O", "O", "O", "O", "O", "O", "O", "In", "In", "In", "In", "Bi", "Bi", "Bi", "Bi"], "cell": [[5.792, 0.0, 0.0], [0.0, 5.792, 0.0], [0.0, 0.0, 8.191]], "positions": [[1.3032, 1.5928, -0.204778], [4.1992, 1.3032, 0.204778], [1.5928, 4.4888, -0.204778], [4.4888, 4.1992, 0.204778], [0.289596, 0.0, 2.04775], [2.606404, 2.896, 2.04775], [1.3032, 1.5928, 4.300278], [4.1992, 1.3032, 3.890722], [1.5928, 4.4888, 4.300278], [4.4888, 4.1992, 3.890722], [-0.289596, 0.0, 6.14325], [3.185596, 2.896, 6.14325], [0.0, 0.0, 0.0], [2.896, 2.896, 0.0], [0.0, 0.0, 4.0955], [2.896, 2.896, 4.0955], [2.896, 0.0, 2.04775], [0.0, 2.896, 2.04775], [2.896, 0.0, 6.14325], [0.0, 2.896, 6.14325]]}, "structure_after_relaxing_A": {"symbols": ["O", "O", "O", "O", "O", "O", "O", "O", "O", "O", "O", "O", "In", "In", "In", "In", "Bi", "Bi", "Bi", "Bi"], "cell": [[5.792, 0.0, 0.0], [0.0, 5.792, 0.0], [0.0, 0.0, 8.174928]], "positions": [[1.026918, 1.819899, 7.691001], [3.922918, 1.076101, 0.483927], [1.869082, 4.715899, 7.691001], [4.765082, 3.972101, 0.483927], [0.757773, 0.227139, 2.043732], [2.138227, 3.123139, 2.043732], [1.026918, 1.819899, 4.571391], [3.922918, 1.076101, 3.603537], [1.869082, 4.715899, 4.571391], [4.765082, 3.972101, 3.603537], [5.034227, -0.227139, 6.131196], [3.653773, 2.668861, 6.131196], [-0.0, 0.0, -0.0], [2.896, 2.896, -0.0], [0.0, 0.0, 4.087464], [2.896, 2.896, 4.087464], [2.942286, -0.217598, 2.043732], [-0.046286, 2.678402, 2.043732], [2.849714, 0.217598, 6.131196], [0.046286, 3.113598, 6.131196]]}}, {"material": "La₀.₅Bi₀.₅ScO₃", "is_an_ordered_model_of_an_alloy": true, "strains_along_the_cell_vectors_in_the_plane_percent": [1.35, 1.35], "principal_strains_in_the_plane_percent": [1.35, 1.35], "strain_along_the_growth_percent": -0.92, "mean_bonds_A": {"Sc–O": 2.127}, "mean_B_O_B_angles_degrees": {"in the plane": 146.4, "across the plane": 144.6}, "electronic_permittivity_r2scan": 5.32, "share_of_exact_exchange": 0.188, "orbitals_of_the_edges_r2scan": {"valence": {"O 2p": 0.811, "La 5d": 0.007, "La 4f": 0.01, "Bi 6s": 0.15, "Bi 6p": 0.014}, "conduction": {"O 2s": 0.053, "O 2p": 0.16, "Sc 3d": 0.214, "La 5d": 0.02, "La 4f": 0.03, "Bi 6p": 0.509}}, "gap_eV": {"r²SCAN": 3.498, "HSE06": 4.236, "dielectric-dependent hybrid": 4.489, "that hybrid with spin–orbit coupling": 3.854}, "structure_before_relaxing_A": {"symbols": ["O", "O", "O", "O", "O", "O", "O", "O", "O", "O", "O", "O", "Sc", "Sc", "Sc", "Sc", "La", "Bi", "La", "Bi"], "cell": [[5.792, 0.0, 0.0], [0.0, 5.792, 0.0], [0.0, 0.0, 8.017361]], "positions": [[1.3032, 1.5928, -0.20044], [4.1992, 1.3032, 0.20044], [1.5928, 4.4888, -0.20044], [4.4888, 4.1992, 0.20044], [0.289592, 0.0, 2.00434], [2.606408, 2.896, 2.00434], [1.3032, 1.5928, 4.20912], [4.1992, 1.3032, 3.808241], [1.5928, 4.4888, 4.20912], [4.4888, 4.1992, 3.808241], [-0.289592, 0.0, 6.013021], [3.185592, 2.896, 6.013021], [0.0, 0.0, 0.0], [2.896, 2.896, 0.0], [0.0, 0.0, 4.008681], [2.896, 2.896, 4.008681], [2.896, 0.0, 2.00434], [0.0, 2.896, 2.00434], [2.896, 0.0, 6.013021], [0.0, 2.896, 6.013021]]}, "structure_after_relaxing_A": {"symbols": ["O", "O", "O", "O", "O", "O", "O", "O", "O", "O", "O", "O", "Sc", "Sc", "Sc", "Sc", "La", "Bi", "La", "Bi"], "cell": [[5.792, 0.0, 0.0], [0.0, 5.792, 0.0], [0.0, 0.0, 8.007445]], "positions": [[1.149884, 1.753476, 7.51526], [4.005106, 1.123152, 0.349516], [1.786894, 4.668848, 7.657929], [4.642116, 4.038524, 0.492185], [0.564502, 0.201799, 2.001861], [2.237668, 3.0635, 2.001861], [1.149884, 1.753476, 4.495907], [4.005106, 1.123152, 3.654206], [1.786894, 4.668848, 4.353238], [4.642116, 4.038524, 3.511538], [5.227498, -0.201799, 6.005584], [3.554332, 2.7285, 6.005584], [0.0, -0.0, 0.0], [2.896, 2.896, 0.0], [0.0, -0.0, 4.003722], [2.896, 2.896, 4.003722], [2.912809, -0.239041, 2.001861], [-0.063815, 2.71744, 2.001861], [2.879191, 0.239041, 6.005584], [0.063815, 3.07456, 6.005584]]}}], "superlattice": {"thicknesses_A": {"BiInO₃": 22.5, "La₀.₅Bi₀.₅ScO₃": 26.0}, "atoms_held": [1, 3, 6, 8, 11, 14, 17, 20, 23, 26, 29, 31, 34, 36, 39, 42, 45, 48, 51, 53, 56, 59, 63, 66, 70, 73, 76, 79, 82, 85, 89, 92, 95, 98, 102, 105, 108, 111, 115, 118], "structure_before_relaxing_A": {"symbols": ["O", "O", "O", "O", "O", "O", "O", "O", "O", "O", "O", "O", "O", "O", "O", "O", "O", "O", "O", "O", "O", "O", "O", "O", "O", "O", "O", "O", "O", "O", "O", "O", "O", "In", "In", "In", "In", "In", "In", "In", "In", "In", "In", "In", "Bi", "Bi", "Bi", "Bi", "Bi", "Bi", "Bi", "Bi", "Bi", "Bi", "Bi", "O", "O", "O", "O", "O", "O", "O", "O", "O", "O", "O", "O", "O", "O", "O", "O", "O", "O", "O", "O", "O", "O", "O", "O", "O", "O", "O", "O", "O", "O", "O", "O", "O", "O", "O", "O", "O", "O", "O", "Sc", "Sc", "Sc", "Sc", "Sc", "Sc", "Sc", "Sc", "Sc", "Sc", "Sc", "Sc", "Sc", "La", "La", "La", "Bi", "Bi", "Bi", "La", "La", "La", "La", "Bi", "Bi", "Bi"], "cell": [[5.792, 0.0, 0.0], [0.0, 5.792, 0.0], [0.0, 0.0, 48.505248]], "positions": [[1.026918, 1.819899, 48.021321], [1.026918, 1.819899, 7.691001], [1.026918, 1.819899, 15.865929], [3.922918, 1.076101, 8.658855], [3.922918, 1.076101, 16.833783], [1.869082, 4.715899, 48.021321], [1.869082, 4.715899, 7.691001], [1.869082, 4.715899, 15.865929], [4.765082, 3.972101, 8.658855], [4.765082, 3.972101, 16.833783], [0.757773, 0.227139, 2.043732], [0.757773, 0.227139, 10.21866], [0.757773, 0.227139, 18.393588], [2.138227, 3.123139, 2.043732], [2.138227, 3.123139, 10.21866], [2.138227, 3.123139, 18.393588], [1.026918, 1.819899, 4.571391], [1.026918, 1.819899, 12.746319], [1.026918, 1.819899, 20.921247], [3.922918, 1.076101, 3.603537], [3.922918, 1.076101, 11.778465], [3.922918, 1.076101, 19.953393], [1.869082, 4.715899, 4.571391], [1.869082, 4.715899, 12.746319], [1.869082, 4.715899, 20.921247], [4.765082, 3.972101, 3.603537], [4.765082, 3.972101, 11.778465], [4.765082, 3.972101, 19.953393], [5.034227, 5.564861, 6.131196], [5.034227, 5.564861, 14.306124], [3.653773, 2.668861, 6.131196], [3.653773, 2.668861, 14.306124], [3.653773, 2.668861, 22.481052], [0.0, -0.0, -0.0], [0.0, -0.0, 8.174928], [0.0, -0.0, 16.349856], [2.896, 2.896, 8.174928], [2.896, 2.896, 16.349856], [0.0, -0.0, 4.087464], [0.0, -0.0, 12.262392], [0.0, -0.0, 20.43732], [2.896, 2.896, 4.087464], [2.896, 2.896, 12.262392], [2.896, 2.896, 20.43732], [2.942286, 5.574402, 2.043732], [2.942286, 5.574402, 10.21866], [2.942286, 5.574402, 18.393588], [5.745714, 2.678402, 2.043732], [5.745714, 2.678402, 10.21866], [5.745714, 2.678402, 18.393588], [2.849714, 0.217598, 6.131196], [2.849714, 0.217598, 14.306124], [0.046286, 3.113598, 6.131196], [0.046286, 3.113598, 14.306124], [0.046286, 3.113598, 22.481052], [1.149884, 1.753476, 23.990728], [1.149884, 1.753476, 31.998173], [1.149884, 1.753476, 40.005618], [4.005106, 1.123152, 24.832429], [4.005106, 1.123152, 32.839874], [4.005106, 1.123152, 40.847319], [4.005106, 1.123152, 0.349516], [1.786894, 4.668848, 24.133397], [1.786894, 4.668848, 32.140842], [1.786894, 4.668848, 40.148287], [4.642116, 4.038524, 24.975098], [4.642116, 4.038524, 32.982543], [4.642116, 4.038524, 40.989988], [4.642116, 4.038524, 0.492185], [0.564502, 0.201799, 26.484774], [0.564502, 0.201799, 34.492219], [0.564502, 0.201799, 42.499664], [2.237668, 3.0635, 26.484774], [2.237668, 3.0635, 34.492219], [2.237668, 3.0635, 42.499664], [1.149884, 1.753476, 28.97882], [1.149884, 1.753476, 36.986265], [1.149884, 1.753476, 44.99371], [4.005106, 1.123152, 28.137119], [4.005106, 1.123152, 36.144564], [4.005106, 1.123152, 44.152009], [1.786894, 4.668848, 28.836151], [1.786894, 4.668848, 36.843596], [1.786894, 4.668848, 44.851041], [4.642116, 4.038524, 27.994451], [4.642116, 4.038524, 36.001896], [4.642116, 4.038524, 44.009341], [5.227498, 5.590201, 22.481052], [5.227498, 5.590201, 30.488497], [5.227498, 5.590201, 38.495942], [5.227498, 5.590201, 46.503387], [3.554332, 2.7285, 30.488497], [3.554332, 2.7285, 38.495942], [3.554332, 2.7285, 46.503387], [0.0, 0.0, 24.482913], [0.0, 0.0, 32.490358], [0.0, 0.0, 40.497803], [2.896, 2.896, 24.482913], [2.896, 2.896, 32.490358], [2.896, 2.896, 40.497803], [2.896, 2.896, 0.0], [0.0, 0.0, 28.486635], [0.0, 0.0, 36.49408], [0.0, 0.0, 44.501525], [2.896, 2.896, 28.486635], [2.896, 2.896, 36.49408], [2.896, 2.896, 44.501525], [2.912809, 5.552959, 26.484774], [2.912809, 5.552959, 34.492219], [2.912809, 5.552959, 42.499664], [5.728185, 2.71744, 26.484774], [5.728185, 2.71744, 34.492219], [5.728185, 2.71744, 42.499664], [2.879191, 0.239041, 22.481052], [2.879191, 0.239041, 30.488497], [2.879191, 0.239041, 38.495942], [2.879191, 0.239041, 46.503387], [0.063815, 3.07456, 30.488497], [0.063815, 3.07456, 38.495942], [0.063815, 3.07456, 46.503387]]}, "structure_after_relaxing_A": {"symbols": ["O", "O", "O", "O", "O", "O", "O", "O", "O", "O", "O", "O", "O", "O", "O", "O", "O", "O", "O", "O", "O", "O", "O", "O", "O", "O", "O", "O", "O", "O", "O", "O", "O", "In", "In", "In", "In", "In", "In", "In", "In", "In", "In", "In", "Bi", "Bi", "Bi", "Bi", "Bi", "Bi", "Bi", "Bi", "Bi", "Bi", "Bi", "O", "O", "O", "O", "O", "O", "O", "O", "O", "O", "O", "O", "O", "O", "O", "O", "O", "O", "O", "O", "O", "O", "O", "O", "O", "O", "O", "O", "O", "O", "O", "O", "O", "O", "O", "O", "O", "O", "O", "Sc", "Sc", "Sc", "Sc", "Sc", "Sc", "Sc", "Sc", "Sc", "Sc", "Sc", "Sc", "Sc", "La", "La", "La", "Bi", "Bi", "Bi", "La", "La", "La", "La", "Bi", "Bi", "Bi"], "cell": [[5.792, 0.0, 0.0], [0.0, 5.792, 0.0], [0.0, 0.0, 48.505248]], "positions": [[1.133103, 1.778999, 48.016349], [1.026918, 1.819899, 7.691001], [1.027985, 1.816825, 15.861871], [3.922918, 1.076101, 8.658855], [3.931816, 1.079182, 16.853755], [1.807468, 4.624069, 48.103286], [1.869082, 4.715899, 7.691001], [1.872284, 4.716235, 15.862468], [4.765082, 3.972101, 8.658855], [4.781853, 3.959261, 16.818895], [0.746155, 0.235846, 2.054135], [0.757773, 0.227139, 10.21866], [0.752452, 0.233957, 18.390579], [2.170838, 3.090259, 2.044812], [2.138227, 3.123139, 10.21866], [2.13856, 3.112719, 18.370217], [1.031678, 1.821513, 4.568161], [1.026918, 1.819899, 12.746319], [1.088643, 1.774165, 20.969523], [3.959108, 1.095039, 3.563363], [3.922918, 1.076101, 11.778465], [3.885586, 1.033434, 20.007227], [1.875009, 4.71679, 4.579104], [1.869082, 4.715899, 12.746319], [1.789073, 4.65304, 20.905114], [4.78875, 3.959146, 3.619686], [4.765082, 3.972101, 11.778465], [4.752377, 3.954296, 19.941684], [5.03096, 5.56446, 6.132594], [5.034227, 5.564861, 14.306124], [3.655092, 2.668796, 6.129355], [3.653773, 2.668861, 14.306124], [3.603105, 2.68766, 22.4756], [-0.000802, -0.022288, 0.024938], [0.0, 0.0, 8.174928], [-0.000347, -0.001219, 16.348059], [2.896, 2.896, 8.174928], [2.898977, 2.893688, 16.343333], [0.002673, -0.000385, 4.09357], [0.0, 0.0, 12.262392], [-0.003049, -0.015352, 20.441472], [2.902739, 2.896049, 4.083523], [2.896, 2.896, 12.262392], [2.892976, 2.907209, 20.418021], [2.940531, 5.585128, 2.01446], [2.942286, 5.574402, 10.21866], [2.929221, 5.574002, 18.406834], [5.75588, 2.678982, 2.060881], [5.745714, 2.678402, 10.21866], [5.748559, 2.677993, 18.37502], [2.844611, 0.215944, 6.137622], [2.849714, 0.217598, 14.306124], [0.045834, 3.115368, 6.125099], [0.046286, 3.113598, 14.306124], [0.078289, 3.096491, 22.484652], [1.181539, 1.741517, 23.986908], [1.149884, 1.753476, 31.998173], [1.149327, 1.75302, 40.005358], [4.028549, 1.14454, 24.865762], [4.005106, 1.123152, 32.839874], [4.005551, 1.124012, 40.845973], [3.888272, 1.074383, 0.436718], [1.798788, 4.674058, 24.153391], [1.786894, 4.668848, 32.140842], [1.786616, 4.668864, 40.150299], [4.643846, 4.050104, 24.987248], [4.642116, 4.038524, 32.982543], [4.639896, 4.038777, 40.990549], [4.689997, 3.954491, 0.495351], [0.567442, 0.207017, 26.491759], [0.564502, 0.201799, 34.492219], [0.560194, 0.205427, 42.497596], [2.246337, 3.060741, 26.487377], [2.237668, 3.0635, 34.492219], [2.239051, 3.058274, 42.503421], [1.153442, 1.752289, 28.984058], [1.149884, 1.753476, 36.986265], [1.157385, 1.747556, 45.002665], [4.010291, 1.126875, 28.14294], [4.005106, 1.123152, 36.144564], [4.009831, 1.135744, 44.138733], [1.787782, 4.669351, 28.837832], [1.786894, 4.668848, 36.843596], [1.789766, 4.675005, 44.835442], [4.642913, 4.039448, 28.000168], [4.642116, 4.038524, 36.001896], [4.635328, 4.043444, 44.0091], [5.190918, 5.594074, 22.500391], [5.227578, 5.590451, 30.491155], [5.227498, 5.590201, 38.495942], [5.1948, 5.600675, 46.485224], [3.555673, 2.729559, 30.491422], [3.554332, 2.7285, 38.495942], [3.5584, 2.696527, 46.533826], [-0.000364, 0.006652, 24.494755], [0.0, 0.0, 32.490358], [-0.002336, 0.00066, 40.496188], [2.904726, 2.899613, 24.494034], [2.896, 2.896, 32.490358], [2.894659, 2.895485, 40.499388], [2.879005, 2.917228, 0.039762], [0.001291, 0.00129, 28.491033], [0.0, 0.0, 36.49408], [-0.00493, 0.001814, 44.493696], [2.895804, 2.896678, 28.489325], [2.896, 2.896, 36.49408], [2.897381, 2.89882, 44.505778], [2.911821, 5.555775, 26.492629], [2.912809, 5.552959, 34.492219], [2.90826, 5.553523, 42.498262], [5.721642, 2.716821, 26.490374], [5.728185, 2.71744, 34.492219], [5.722722, 2.717286, 42.500218], [2.853681, 0.255505, 22.501118], [2.880065, 0.239896, 30.490817], [2.879191, 0.239041, 38.495942], [2.852243, 0.25085, 46.491111], [0.063425, 3.075278, 30.490115], [0.063815, 3.07456, 38.495942], [0.05662, 3.072751, 46.512863]]}}, "run_times": ["r²SCAN relaxation of a strained layer in the DFT code, 4 runs (20 atoms): 31 to 55 s each on 16 vCPUs (AMD EPYC, Intel Xeon).", "r²SCAN bands and permittivity of a strained layer in the DFT code, 2 runs (20 atoms): 101 to 115 s each on 16 vCPUs (AMD EPYC, Intel Xeon).", "r²SCAN, HSE06, dielectric-dependent hybrid and spin–orbit levels of a strained layer in the DFT code, 2 runs (20 atoms): 171 to 269 s each on 16 vCPUs (AMD EPYC).", "r²SCAN relaxation of the superlattice (120 atoms): 198 s on 16 vCPUs (AMD EPYC)."]}